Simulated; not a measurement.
{"formula": "AlAs", "space_group": "P6_3mc", "property": "point defect", "of": {"defect": "Al vacancy"}, "method": {"name": "HSE06 supercell at one k-point, with the atoms held where r²SCAN left them after a search in PBEsol, and corrected for its size", "program": "VASP 6.6.1, with our DFT code for the band gap and the permittivities, and pydefect 0.10.1 for the correction", "known_error": "This sort of defect wasn't checked systematically, but donors' levels deeper than 0.1 eV were 0.3 eV from measured ones on average, and anion vacancies' 0.5 eV; it binds localised holes less deeply than our study in r²SCAN, by up to 2 eV in the widest gaps."}, "notes": ["Charges from +3 to −3 were calculated, in a supercell of 48 atoms whose images lie 10.4 Å apart. There, at one mean-value k-point, away from Γ, VASP relaxed 42 defect structures with PBEsol, and then, with r²SCAN, the best at each charge that the defect held. A relaxation stops, often at its first step in the second functional, once it is predicted to gain under 4 meV more in the first or 8 meV in the second, and that gain is counted. One that runs out of steps may have up to 50 meV left. The size correction (after Kumagai and Oba) uses a static permittivity of 10.0 to 10.7 by axis.", "At a charge of −1 or above, the vacancy's holes can bond the anions around it in many ways. So further starting structures brought those anions together, or moved one towards the empty site. The most promising new structures, if any, were also relaxed in r²SCAN, and count where it finds them clearly lower. A still lower one isn't ruled out.", "The remaining notes are on the crystal's structure and ground state.", "The gap in r²SCAN is typically 20 to 30% too narrow, by our tests."], "caution": "Some of these results are doubtful; see the notes after them.", "structure": {"cell": {"a": 4.007, "c": 6.586}, "sites": [["Al", "2b", "1/3", "2/3", 0], ["As", "2b", "1/3", "2/3", 0.3744]], "relaxed_in": "r²SCAN", "starting_structure": "a calculated one from the Alexandria database"}, "values": {"host_band_gap_eV": 2.39, "stable_charges": [3, 1, -1, -2, -3], "transition_levels": [{"charges": "+3/+1", "above_valence_band_eV": 0.49, "below_conduction_band_eV": 1.9}, {"charges": "+1/-1", "above_valence_band_eV": 0.66, "below_conduction_band_eV": 1.73}, {"charges": "-1/-2", "above_valence_band_eV": 0.96, "below_conduction_band_eV": 1.43}, {"charges": "-2/-3", "above_valence_band_eV": 1.41, "below_conduction_band_eV": 0.99}]}, "ground_state": {"method": "r²SCAN", "program": "our DFT code", "energy_above_hull_meV_per_atom": 6, "magnetic_order": "none"}, "notes_on_the_results": {"notes": ["VASP then ran HSE06 on eight of the defect's structures and on the perfect cell, with the atoms held. Those are the states that were stable in r²SCAN or might become so, and the hybrid hasn't tested any other charge. The valence-band top is the perfect cell's highest level, moved by r²SCAN's step from its k-point to the true top, and the gap of 2.4 eV is HSE06's by our DFT code.", "As the Fermi level rises through the gap, the defect's charge goes from +3 to +1, then −1, then −2, then −3. (+3/+1) lies 0.49 eV above the valence-band top and 1.90 eV below the conduction-band bottom. It takes more than one electron at once (negative U), and there the charge +2 lies 0.16 eV higher. (+1/−1) lies 0.66 eV above the valence-band top and 1.73 eV below the conduction-band bottom. It takes more than one electron at once (negative U), and there the charge 0 lies 0.22 eV higher. (−1/−2) lies 0.96 eV above the valence-band top and 1.43 eV below the conduction-band bottom. (−2/−3) lies 1.41 eV above the valence-band top and 0.99 eV below the conduction-band bottom.", "Counting from the valence-band top, the study from r²SCAN's energies, in the same gap, has (+3/0) at 0.45 eV; (0/−1) at 0.57 eV; (−1/−2) unsettled at 0.92 eV; (−2/−3) at 1.50 eV. That study's energy at a charge of −2 isn't plain r²SCAN's, whose self-interaction tends to spread a carrier. The trapped hole's energy is taken from its orbital, as calculated in the same structure without that carrier.", "At a charge of −3, its 4 nearest As (at first 2.46 Å away) move about 0.15 Å inwards. At a charge of −2, with one unpaired electron and 61% of the atoms' spin on one As, its 4 nearest As (at first 2.46 Å away) move by up to 0.1 Å outwards and 0.2 Å inwards. At a charge of −1, with two unpaired electrons and 68% of the atoms' spin on three As, its 4 nearest As (at first 2.46 Å away) move about 0.1 Å inwards. At a charge of +1, one As atom nearby moves 2.3 Å, into the empty site, and then has 3 As at 2.51 Å. At a charge of +3, one As atom nearby moves 2.3 Å, into the empty site, and then has 3 As at 2.49 Å.", "With self-interaction taken out, the study in r²SCAN traps a hole 1.50 eV from the valence-band top, at a charge of −2. Methods can differ by half an eV or more on such a carrier, even on one structure.", "Each charge's spin was chosen at a k-point that splits degenerate levels, and in PBEsol unless another came close there, so a higher one may be the true one. At a charge of +1 and +3 it has in effect become As on Al's site beside a vacancy of As. No barrier to that change was calculated, so a plain vacancy may persist, with other levels. Only the nearest neighbours are listed, so longer bonds may be left out.", "The remaining notes are on the crystal's structure and ground state.", "The crystal lies 6 meV per atom above another structure of this formula, a measured one (COD 1540257) in space group F-43m."]}, "run_times": {"this_property": ["Our DFT code, r²SCAN single point (4 atoms, 144 k-points): 5 s on 4 vCPUs (Intel Xeon).", "Our DFT code, HSE06 single point with band energies (4 atoms, 144 k-points, bands at 1 k-point): 11 s on 16 vCPUs (Intel Xeon).", "Our DFT code, r²SCAN single point with band energies (4 atoms, 245 k-points, bands at 4 k-points): 6 s on 4 vCPUs (Intel Xeon).", "Our DFT code, r²SCAN DFPT Γ-point phonons, permittivity and Born charges with their ground state (4 atoms, 196 k-points, 600-point k-mesh for the density and further k-points of its own for the field's response): 38 s on 4 vCPUs (AMD EPYC).", "pydefect, finite-size charge corrections, 57 runs: 2 to 4 s each on 4 vCPUs, summing to 2.1 min.", "Its runs, timed or not, include those on the perfect crystal, and the semilocal search for the defect's structures."]}}